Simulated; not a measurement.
{"formula": "C10H10Cl2N2S2Zn", "space_group": "C2/c", "property": "relaxed structure and formation energy", "method": {"name": "r²SCAN+rVV10", "program": "dft", "known_error": "On molecular and organic crystals with hydrogen in our tests, none with a Hubbard U, it put 14 formation energies 0.1 eV per atom below their measured enthalpies, and made volumes 5% too small, on average. Its competing phases and elements may have used any of our builds. Put on one zero, their energies agreed within 0.13 meV per atom in nine of ten, but about one magnetic run in fifty ended in another state."}, "notes": ["The hull is built from a list of measured and predicted phases of these elements, in the same method. Most of those were relaxed by a learned potential and then loosely by DFT, which in a few left the potential's cell as it was.", "The formation energy leaves out zero-point energy, which matters with so much hydrogen, and in our tests those of compounds rich in N–H bonds lay 0.06 to 0.19 eV per atom below their measured enthalpies.", "The cohesive energy is relative to free atoms, and not to free molecules.", "An organic compound can lie far above the hull and still keep, since its bonds change only over high barriers.", "The groups are judged by their atoms' distances, and leave out bonds to metals.", "A label such as H1 counts that element's sites, in the structure's order.", "Our list of phases has no other structure of this formula, so none was compared.", "In a crystal of molecules, the gap in r²SCAN+rVV10 was typically 35 to 45% narrower than by G₀W₀ in our tests."], "values": {"formation_energy_eV_per_atom": -0.208, "energy_above_hull_meV_per_atom": 202, "cohesive_energy_eV_per_atom": 4.67, "band_gap_eV": 2.59, "gap_is_direct": false, "least_direct_gap_eV": 2.62, "density_g_per_cm3": 1.83, "volume_Å3_per_atom": 12.04, "magnetic_order": "none", "covalent_groups_of_non_metals_per_formula_unit": {"C5H5NS": 2}, "dimensions_of_bonding": 0, "is_polar": false, "nearest_neighbours_Å": {"N–H": 1.03, "H–C": 1.08, "N–C": 1.35, "C–S": 1.72, "H–Cl": 2.14, "Zn–Cl": 2.28}, "neighbours": {"N": "1 H at 1.03 Å and 2 C at 1.35 and 1.36 Å (C–N–C 124°)", "H1, H2, H3 and H5": "1 C at 1.08 Å", "H4": "1 N at 1.03 Å, facing 1 Cl at 2.14 Å (N–H···Cl 170°)", "Zn": "2 Cl at 2.28 Å and 2 S at 2.33 Å [ZnCl₂S₂ tetrahedron, angles 101 to 112°]", "C1, C3 and C4": "1 H at 1.08 Å and 2 C at 1.37 to 1.40 Å (C–C–C 118 to 121°)", "C2": "1 H at 1.08 Å, 1 N at 1.35 Å and 1 C at 1.37 Å (N–C–C 120°)", "C5": "1 N at 1.36 Å, 1 C at 1.40 Å (N–C–C 117°) and 1 S at 1.72 Å", "S": "1 C at 1.72 Å and 1 Zn at 2.33 Å (C–S–Zn 106°)", "Cl": "1 H at 2.14 Å (bonded to another atom) and 1 Zn at 2.28 Å"}, "lowest_mixture_of_other_formulas": [{"formula": "NH4Cl", "space_group": "P-43m", "share_of_atoms": 0.444, "formation_energy_eV_per_atom": -0.706, "structure_is_from": "the Materials Project"}, {"formula": "C", "share_of_atoms": 0.352}, {"formula": "CH4", "space_group": "I-43m", "share_of_atoms": 0.093, "formation_energy_eV_per_atom": -0.258, "structure_is_from": "the Materials Project"}, {"formula": "ZnS", "space_group": "F-43m", "share_of_atoms": 0.074, "formation_energy_eV_per_atom": -0.973, "structure_is_from": "the Materials Project"}, {"formula": "S", "share_of_atoms": 0.037}], "energy_above_that_mixture_meV_per_atom": 202}, "structure": {"cell": {"a": 9.179, "b": 11.3, "c": 13.427, "beta": 111}, "sites": [["N", "8f", 0.1231, 0.1949, 0.3775], ["H", "8f", 0.0397, 0.1877, 0.049], ["H", "8f", 0.0603, 0.4092, 0.0442], ["H", "8f", 0.1134, 0.4704, 0.8863], ["H", "8f", 0.1256, 0.1036, 0.3764], ["H", "8f", 0.216, 0.0701, 0.6928], ["Zn", "4e", 0, 0.8015, 0.25], ["C", "8f", 0.0203, 0.368, 0.4243], ["C", "8f", 0.0272, 0.2469, 0.4204], ["C", "8f", 0.1159, 0.4338, 0.3841], ["C", "8f", 0.2125, 0.3785, 0.3399], ["C", "8f", 0.2164, 0.2548, 0.3355], ["S", "8f", 0.1753, 0.3289, 0.7192], ["Cl", "8f", 0.116, 0.0835, 0.8965]], "relaxed_in": "r²SCAN+rVV10", "before_relaxation": {"source": "a measured one from the Crystallography Open Database", "space_group": "C2/c", "cell": {"a": 9.345, "b": 11.447, "c": 13.661, "beta": 109.1}, "sites": [["N", "8f", 0.1251, 0.1903, 0.375], ["H", "8f", 0.0343, 0.1944, 0.0571], ["H", "8f", 0.0475, 0.3945, 0.0497], ["H", "8f", 0.1099, 0.4938, 0.8877], ["H", "8f", 0.1283, 0.1152, 0.3733], ["H", "8f", 0.2274, 0.0816, 0.6841], ["Zn", "4e", 0, 0.8018, 0.25], ["C", "8f", 0.0194, 0.3589, 0.4221], ["C", "8f", 0.0272, 0.2407, 0.4173], ["C", "8f", 0.113, 0.4251, 0.3842], ["C", "8f", 0.2106, 0.3725, 0.3413], ["C", "8f", 0.2177, 0.2513, 0.3357], ["S", "8f", 0.1705, 0.3293, 0.7171], ["Cl", "8f", 0.1122, 0.0853, 0.892]]}}, "measured": ["Measured at 298 K: a = 9.345 Å, b = 11.447 Å, c = 13.661 Å and β = 109.10° (Journal of Organic Chemistry, 2003; COD 4022531). The relaxed volume is 5.8% smaller. In the measured cell, the relaxed fractional coordinates put every atom but H within 0.11 Å of its measured place, and every H within 0.28 Å. A measured place of H is often rough, above all where it was found with X-rays, which hardly see H and put it too near the atom that it is bonded to."], "notes_on_the_results": {"notes": ["DFT reaches this structure both by itself and after a learned potential has taken the relaxation's first steps. No distortion of lower symmetry was looked for, except any that an order of spins or orbitals brings, so the crystal may be unstable against one.", "Its volume ends 6% smaller than in the measured structure from which it began. The calculation leaves out thermal and zero-point expansion.", "The strongest bonds, judged by their lengths, form separate ZnC₁₀N₂H₁₀S₂Cl₂ groups, and the shortest contact between those is H–Cl at 2.14 Å. Between atoms other than H it is N–Cl at 3.16 Å.", "The formation energy is relative to N₂ molecules, H₂ molecules, hcp Zn, graphite, orthorhombic S₈ and Cl₂ molecules.", "No moments survive from a start with parallel spins.", "The band gap is indirect, from a point near k = (0.5, 0, −0.48) to the zone-boundary point k = (0, 1, 0). The least direct gap lies at a point near k = (0.58, 0, −0.58). Here k is in the reciprocal axes of the conventional cell."]}, "run_times": {"relaxation_and_ground_state": ["The learned potential PET-MAD, first guess at the structure, which DFT may not use (54 atoms): 31 s on 4 vCPUs (AMD EPYC).", "r²SCAN+rVV10 single point, 2 runs (54 atoms, 12 k-points, spin-polarised): 12 to 13 s each on 16 vCPUs (AMD EPYC).", "r²SCAN+rVV10 relaxation, 4 runs (54 atoms): from 16 s (12 k-points, 6 steps) to 29 s (12 k-points, 11 steps) on 16 vCPUs, summing to 81 s.", "r²SCAN+rVV10 single point with band energies, 3 runs (54 atoms, 18 k-points): from 9 s (bands at 15 k-points) to 22 s (bands at 54 k-points) on 16 vCPUs (AMD EPYC), summing to 46 s.", "Together these used 43 vCPU-minutes."]}}